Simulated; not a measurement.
{"material": "amorphous TeO₂", "defect": "interstitial F", "method": "These results are calculated by density functional theory, in the hybrid HSE06 unless a key names another functional. The film is modelled by 6 periodic cells, with no surface, which were chosen from 8 for a low energy and a wide gap. First the learned potential PET-MAD-S 1.6 quenched them from the melt at about 50 K/ps, with springs to keep hot anions from pairing. r²SCAN then aged each by keeping whichever of over 100 local disturbances lowered it, and r²SCAN+rVV10 relaxed it to zero stress. Plain r²SCAN then relaxed its atoms once more. Each site is a random hollow of a cell. The film only relaxes about the defect, and isn't melted or annealed with it, so an impurity that was there during growth may be bonded otherwise. The search can move the defect by a bond or more, and to another place at each charge. Our plane-wave PAW DFT code relaxed each charge at fixed volume and spin, first in r²SCAN (500 eV) from distorted starts and from the neighbouring charges' structures, and then in HSE06 (450 eV) from the best of those, at Γ. Spin–orbit coupling and zero-point motion are left out. Charged cells have Kumagai and Oba's correction, and vertical levels that of Gake et al., both in our own code, with the film's dielectric constants from perturbation theory in r²SCAN, at Γ in one to three of its cells.", "known_error": "In our tests, mostly on vacancies, H and main-group guests in oxides and nitrides, a site's thermodynamic level in HSE06 moved by 0.05 eV in VASP at the same structures (root mean square), by 0.2 in a cell four times as large, and by 0.2 with 60% more starts, which moved a mean of six sites by 0.1. Most hardly moved, and a few by 1 eV or more. Those starts moved HSE06's vertical levels by 0.4 eV, and formation energies in both HSE06 and r²SCAN by 0.2, apart from two sites in Si₃N₄. Where we compared them, HSE06's gaps of such cells lay from about 1.5 eV under measured ones (SiO₂ and AlN) to about 1 over (Nb₂O₅), so whether a level near an edge is in a real film's gap isn't settled.", "check_against_measurements": "In HSE06, eleven vertical levels in amorphous oxides were 0.9 eV from measured absorption, photoemission and detrapping energies (root mean square), which misses our bar of 0.6, though an absorption also has the attraction that these leave out. The error in a change was 1.2 eV, against 2.1 for predicting none. HSE06's thermodynamic levels in two silicate glasses failed against redox potentials in melts: under 80% of pairs were in order, and changes were worse than predicting none. A melt compensates each charge and these cells don't, and the errors follow the defect's charge, by about 1 eV for each unit.", "definitions": "A level is the Fermi level at which two relaxed charges are equal in energy, whatever barrier lies between them. A vertical level keeps the atoms of its first charge, and has no attraction between electron and hole. Each method's edges are its own highest filled and lowest empty levels of the same cell with nothing added. They can be tail states, and they and the film's own traps can lie on the miscoordinated atoms that a fast quench leaves. U is the level at which a charge gains an electron less that at which it loses one. It is given only at sites where every carrier is on or beside the defect, so its mean needn't be the difference of the mean levels. A carrier counts as spread if under about half of it lies in a sphere of 15 atoms' volume. So small a cell can't hold a shallow, hydrogen-like state. A state with no unpaired electron is spin-restricted. Each method has its own state of each charge, which is the lowest that it found, except that one with a spread carrier has to be 0.7 eV lower to count, and one with a carrier trapped elsewhere 0.5 eV. Charges that weren't tried can be lower, as the film itself can trap further carriers. A bond is any contact within 0.45 Å of the covalent radii's sum that no third atom bridges at over 80°. Formation energies have the Fermi level at the method's own valence edge, and exchange atoms with F₂ molecules. They leave out what the glass itself gained, where undoing the defect shows a gain. An atom's spin or share is that in its Voronoi cell.", "charges_tried": ["0", "−1"], "site": "5 of 6", "place_angstrom": [3.38, 4.85, 6.09], "the_host_cells_atoms_by_number_of_bonds_in_r2scan": {"O": {"1": 1, "2": 65, "3": 2}, "Te": {"3": 4, "4": 25, "5": 5}}, "structure_before_relaxing_made_from_the_r2scan_host": {"lattice_angstrom": [[12.574, 0.032, -0.291], [0.032, 11.665, -0.038], [-0.258, -0.028, 11.181]], "positions_angstrom": {"O1": [0.52, 10.68, 10.92], "O2": [9.91, 9.44, 11.04], "O3": [12.0, 6.35, 7.0], "O4": [8.89, 9.52, 8.34], "O5": [4.93, 3.18, 3.25], "O6": [6.46, -0.12, 7.55], "O7": [4.6, 9.56, 8.52], "O8": [0.68, 1.21, 1.85], "O9": [9.01, 0.64, 2.84], "O10": [11.09, 11.69, 1.12], "O11": [9.61, 11.72, 9.86], "O12": [6.36, 7.55, 6.19], "O13": [-0.22, 10.76, 5.29], "O14": [4.66, 12.08, 9.46], "O15": [1.42, 6.63, 9.07], "O16": [10.98, 7.54, 3.97], "O17": [11.36, 1.47, 5.53], "O18": [5.61, 6.87, 1.09], "O19": [7.03, 4.69, 2.58], "O20": [1.68, 0.6, 4.21], "O21": [7.21, 0.38, 4.92], "O22": [8.12, 9.42, 5.86], "O23": [4.59, 0.65, 3.87], "O24": [3.28, 0.11, 6.55], "O25": [2.53, 8.53, 4.22], "O26": [6.28, 4.88, 5.24], "O27": [0.02, 3.37, 7.54], "O28": [4.79, 9.3, 2.68], "O29": [5.61, 9.98, 0.07], "O30": [5.69, 5.47, 7.79], "O31": [7.09, 2.93, 7.93], "O32": [1.32, 0.84, 9.11], "O33": [3.72, 7.37, 7.41], "O34": [8.34, 7.42, 3.87], "O35": [7.58, 5.13, 9.59], "O36": [7.89, 8.66, 1.48], "O37": [6.65, 11.11, 2.4], "O38": [5.49, 1.29, 0.87], "O39": [0.52, 7.61, 2.52], "O40": [2.51, 8.98, 1.06], "O41": [3.1, 2.18, 10.62], "O42": [5.11, 4.01, 11.7], "O43": [0.84, 6.34, 4.96], "O44": [9.68, 4.63, 2.77], "O45": [0.65, 10.22, 2.67], "O46": [10.0, 9.7, 2.61], "O47": [5.34, 10.16, 5.55], "O48": [10.81, 9.16, 6.41], "O49": [1.93, 9.74, 8.71], "O50": [10.05, 4.81, 7.82], "O51": [2.04, 5.76, 11.63], "O52": [7.14, 1.06, 10.08], "O53": [2.51, 4.11, 2.59], "O54": [10.71, 2.78, 1.19], "O55": [10.77, 4.08, 5.16], "O56": [1.33, 8.16, 6.81], "O57": [4.98, 7.26, 4.18], "O58": [8.3, 6.22, 0.66], "O59": [10.3, 7.45, 8.75], "O60": [10.53, 5.27, -0.52], "O61": [3.19, 4.52, 9.29], "O62": [9.31, 2.81, 9.74], "O63": [8.18, 2.91, 4.42], "O64": [10.93, 11.56, 7.61], "O65": [2.87, 2.57, 7.71], "O66": [3.0, 2.61, 5.1], "O67": [12.52, 3.76, 3.04], "O68": [0.62, 3.38, 0.46], "Te69": [6.67, 8.85, 4.73], "Te70": [9.38, 10.82, 1.13], "Te71": [9.65, 7.74, 2.56], "Te72": [0.66, 9.06, 1.11], "Te73": [5.09, 2.16, 10.44], "Te74": [8.06, 4.77, 4.2], "Te75": [10.74, 3.15, 3.32], "Te76": [2.0, 1.42, 6.29], "Te77": [3.09, 9.16, 7.18], "Te78": [2.12, -0.57, 10.08], "Te79": [0.92, 4.69, 1.84], "Te80": [2.96, 6.22, 10.08], "Te81": [5.95, 10.69, 9.18], "Te82": [5.45, 0.39, 5.89], "Te83": [9.3, 8.22, 6.93], "Te84": [7.28, 1.23, 3.2], "Te85": [7.06, 7.59, 0.18], "Te86": [10.67, 11.23, 5.78], "Te87": [1.27, 6.26, 6.94], "Te88": [11.96, 1.75, 0.25], "Te89": [10.88, 2.98, 6.72], "Te90": [5.0, 6.13, 6.02], "Te91": [8.67, 4.44, 11.09], "Te92": [3.6, 7.85, 2.86], "Te93": [8.45, 1.45, 8.8], "Te94": [0.02, 11.86, 3.44], "Te95": [11.26, 5.83, 8.82], "Te96": [3.37, 2.03, 3.28], "Te97": [0.31, 8.09, 4.4], "Te98": [7.46, 4.74, 7.73], "Te99": [5.14, 4.82, 2.17], "Te100": [10.5, 10.14, 9.27], "Te101": [1.91, 2.93, 9.31], "Te102": [4.96, 10.93, 1.55], "F103": [3.38, 4.85, 6.09]}}, "gap_in_hse06_ev": 3.88, "gap_in_r2scan_ev": 3.06, "levels": [{"charges": "0/−1", "above_valence_edge_in_hse06_ev": 0.98, "below_conduction_edge_in_hse06_ev": 2.9, "above_valence_edge_in_r2scan_ev": 0.57, "notes_on_hse06": ["Here the spin changes on the atoms beside the F, and hardly on the F itself."]}], "vertical_levels": [{"from_charge": "0", "to_charge": "−1", "above_valence_edge_in_hse06_ev": 2.66, "below_conduction_edge_in_hse06_ev": 1.22}], "states_in_hse06": [{"charge": "0", "unpaired_electrons": 1, "carriers": "on or beside the defect", "lowest_of_the_charges_tried_at_fermi_levels": "below 0.98 eV", "formation_energy_in_hse06_ev": -1.23, "formation_energy_in_r2scan_ev": -1.51, "bonds_of_the_added_F": "Te at 1.97 Å", "atoms_with_most_spin": [{"atom": "Te90", "spin": 0.23, "from_the_added_atom_angstrom": 2.0, "bonds": "O at 1.91, F at 1.97, O at 1.99, O at 2.03, O at 2.08, O at 2.20 Å"}, {"atom": "O33", "spin": 0.16, "from_the_added_atom_angstrom": 2.9, "bonds": "Te at 1.91, Te at 2.20 Å"}, {"atom": "O30", "spin": 0.14, "from_the_added_atom_angstrom": 3.2, "bonds": "Te at 1.89, Te at 2.08 Å"}, {"atom": "F103", "spin": 0.12}], "unpaired_electrons_tried_in_either_method": [1], "starts": {"HSE06": 1, "r²SCAN": 22}, "largest_force_ev_per_angstrom": 0.051, "relaxed_positions_of_atoms_that_moved_over_0.15_angstrom": {"O12": [6.61, 7.66, 6.17], "O22": [8.31, 9.53, 5.79], "O57": [4.98, 7.37, 4.3], "Te69": [6.82, 8.94, 4.74], "Te90": [5.11, 6.3, 5.98], "F103": [3.53, 5.32, 5.34]}}, {"charge": "−1", "unpaired_electrons": 0, "lowest_of_the_charges_tried_at_fermi_levels": "above 0.98 eV", "formation_energy_in_hse06_ev": -0.25, "formation_energy_in_r2scan_ev": -0.94, "correction_included_in_hse06_ev": 0.01, "bonds_of_the_added_F": "Te at 2.07 Å", "unpaired_electrons_tried_in_either_method": [0], "starts": {"HSE06": 1, "r²SCAN": 14}, "largest_force_ev_per_angstrom": 0.031, "relaxed_positions_of_atoms_that_moved_over_0.15_angstrom": {"O16": [11.05, 7.7, 3.87], "O33": [3.58, 7.36, 7.67], "O39": [0.7, 7.65, 2.53], "O40": [2.45, 9.05, 0.82], "O43": [0.69, 6.41, 5.02], "O53": [2.53, 3.8, 2.4], "O57": [5.17, 7.35, 4.2], "Te77": [3.08, 9.12, 7.33], "Te92": [3.64, 7.7, 3.06], "Te102": [4.95, 10.79, 1.61], "F103": [3.18, 5.93, 4.02]}}]}